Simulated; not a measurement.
{"formula": "Fe4GaAl5", "space_group": "Pmmm", "property": "magnetic moments under pressure", "method": {"name": "r²SCAN, from cells of slightly less and more volume with the shape and atoms relaxed, at 0 K", "program": "dft", "known_error": "In our tests of r²SCAN on three strongly magnetic metals, the net moment's fall with pressure was within 12% of the measured one in two of them, but three times too small in YFe₂, and in 29 crystals whose d ln m/d ln V was 1 or more, another meta-GGA found no magnetic order in half, and typically differed by a factor of two in the rest."}, "notes": ["The remaining notes are on the crystal's structure and ground state.", "r²SCAN puts the magnetic metals Cr, Fe and Co too low in energy beside many of their compounds, so one that has been made can seem unstable, most of all where that element is among its competing phases.", "r²SCAN can give a metal moments that are too large, or that the real one lacks, and can choose the wrong order."], "values": {"log_moment_slope_with_log_volume": 2.57, "hydrostatic_bulk_modulus_GPa": 109}, "structure": {"cell": {"a": 2.958, "b": 3.186, "c": 13.724}, "sites": [["Fe", "2q", 0, 0, 0.2011], ["Fe", "2q", 0, 0, 0.4086], ["Ga", "1a", 0, 0, 0], ["Al", "1h", 0.5, 0.5, 0.5], ["Al", "2t", 0.5, 0.5, 0.1137], ["Al", "2t", 0.5, 0.5, 0.3029]], "relaxed_in": "r²SCAN", "starting_structure": "a calculated one from the Alexandria database"}, "ground_state": {"method": "r²SCAN", "program": "dft", "energy_above_hull_meV_per_atom": 91, "magnetic_order": "antiferromagnetic"}, "notes_on_the_results": {"notes": ["With 2% less and more volume (steps of 0.02 in ln V), and the shape and atoms relaxed, in the same magnetic order, the pressure changes by +2.27 and −2.09 GPa, which is a bulk modulus of 109 GPa. Each 1% of volume changes a by 0.21%, b by 0.62% and c by 0.16%.", "The integral of the spin density's size, which is 0.87 μB per atom, changes by −5.31% when squeezed and by +4.97% when stretched, so d ln m/d ln V is 2.57.", "The remaining notes are on the crystal's structure and ground state.", "The crystal's relaxation began in space group P4/mmm with 10 atoms in the primitive cell, and didn't keep that symmetry."]}, "run_times": {"this_property": ["r²SCAN relaxation in a fixed cell, 6 runs (20 atoms, 336 k-points, spin-polarised): from 30 s (2 steps) to 60 s (5 steps) on 16 vCPUs (AMD EPYC), summing to 4.2 min."]}}